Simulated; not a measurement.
{"material": "amorphous C₅₃Si₄₇ at 2.406 g/cm³", "nominal_atomic_percent": {"C": 53.0, "Si": 47.0}, "how_its_cells_were_made": "Learned potentials (NEPs) cooled 6 melts of about 100 atoms (starting temperature 3300 to 3900 K) at 7.1 to 34 K/ps, at the stated density. Of several coolings of each, the amorphous one of lowest energy was annealed by the learned potential PET-MAD. The amorphous ones were 6 from the NEP fitted to PBEsol. VASP, in r²SCAN+rVV10 without spin, then relaxed each glass's atoms at 0 K. Springs hindered gas molecules from forming while it was hot. The density is an input. So fast a quench leaves far more dangling bonds than a real film has, and the composition may really crystallise or unmix.", "cell": "Number 2 of 6. One cell's values scatter about the glass's.", "atoms_in_the_cell": {"C": 53, "Si": 47}, "structure": {"method": "A learned potential's quench, last relaxed in r²SCAN+rVV10 by our DFT code.", "cubic_cell_side_angstrom": 11.053, "positions_angstrom": {"C": [[10.77, 4.73, 4.34], [4.7, 4.55, 4.0], [8.86, 3.4, 2.2], [7.61, 0.11, 8.55], [7.92, 5.12, 0.31], [5.34, 2.38, 5.97], [1.24, 8.44, 1.01], [6.19, 5.31, 6.84], [3.43, 1.97, 0.84], [7.11, 1.18, 3.49], [1.1, 10.51, 5.38], [4.36, 8.07, 1.36], [10.44, 0.77, 7.73], [1.44, 1.99, 9.62], [10.62, 5.9, 1.73], [8.37, 9.92, 9.18], [2.35, 3.31, 5.83], [8.73, 10.28, 5.66], [6.53, 1.92, 0.24], [4.89, 4.68, 0.83], [5.55, 9.86, 9.91], [1.0, 6.32, 6.43], [5.3, 7.06, 1.75], [2.54, 9.1, 3.68], [5.03, 10.74, 1.67], [4.04, 10.75, 6.32], [2.53, 6.28, 2.92], [9.98, 9.74, 3.3], [3.86, 1.23, 3.94], [2.91, 10.34, 10.51], [4.39, 1.07, 8.87], [8.02, 10.42, 1.24], [0.1, 8.77, 7.79], [7.91, 7.93, 3.38], [4.89, 7.41, 4.85], [9.97, 1.64, 4.73], [8.0, 6.33, 3.3], [6.69, 8.4, 7.34], [0.96, 3.33, 2.47], [10.76, 10.74, 10.55], [9.12, 6.05, 8.49], [1.83, 7.28, 5.98], [9.43, 2.62, 9.96], [5.56, 10.47, 5.81], [6.71, 6.97, 9.77], [10.78, 3.59, 7.14], [8.07, 3.92, 5.06], [8.15, 2.95, 7.52], [9.27, 8.08, 0.33], [2.37, 2.34, 6.79], [3.57, 9.51, 7.18], [9.41, 7.12, 5.75], [1.64, 0.19, 2.02]], "Si": [[9.03, 5.59, 4.73], [10.53, 0.24, 5.95], [5.63, 0.93, 4.69], [9.44, 4.11, 8.39], [9.07, 9.93, 10.88], [6.23, 7.23, 3.39], [8.78, 1.53, 8.45], [6.09, 0.62, 9.65], [6.69, 0.53, 1.67], [2.61, 8.01, 2.1], [7.12, 6.54, 7.88], [1.31, 10.15, 0.39], [1.69, 2.05, 1.54], [3.58, 0.62, 2.22], [3.93, 10.19, 8.93], [0.79, 2.17, 7.88], [5.18, 8.67, 6.27], [7.74, 2.95, 3.54], [3.01, 1.21, 10.17], [0.86, 5.19, 2.83], [1.6, 9.04, 6.69], [2.96, 7.4, 4.48], [0.78, 4.51, 5.9], [4.19, 5.43, 2.41], [4.51, 9.66, 0.34], [5.25, 5.66, 5.37], [10.87, 7.44, 0.91], [10.48, 3.05, 3.44], [4.08, 1.49, 7.11], [8.72, 8.94, 2.06], [10.4, 7.1, 7.32], [10.34, 10.13, 8.65], [8.81, 0.26, 4.1], [3.97, 3.02, 4.77], [4.97, 2.94, 0.63], [6.79, 8.73, 9.2], [0.85, 10.06, 3.47], [6.18, 5.94, 0.29], [9.05, 8.64, 4.76], [9.34, 2.9, 6.04], [6.76, 3.59, 6.47], [8.2, 3.16, 0.32], [8.87, 5.3, 1.9], [2.91, 10.83, 4.82], [8.48, 6.57, 10.27], [10.93, 1.55, 10.38], [7.23, 10.21, 6.84]]}}, "density": {"method": "It's an input.", "g_per_cm3": 2.41}, "pressure": {"method": "The static pressure at that density, in r²SCAN+rVV10 by our DFT code.", "known_error": "It was within 1.5 GPa of VASP's in 19 films. It depends on the quench, and isn't a prediction of a deposited film's stress.", "gpa": -9.2}, "thermal_conductivity": {"method": "Calculated by the harmonic theory of Allen and Feldman, in r²SCAN+rVV10 without spin, by our plane-wave PAW DFT code. That relaxed the cell's atoms again at its volume, to 0.003 eV/Å, and found its force constants by perturbation theory, at 500 eV and the k-point (¼, ¼, ¼). They were interpolated to 4×4×4 wavevectors. The long-ranged forces of the Born charges are left out in this cell, where the filled and empty levels at that k-point, which may be a defect's, lie within 0.5 eV, and the levels there are smeared by 0.05 eV. A mode's diffusivity sums its couplings to the others by the heat flux, and we gave that sum's delta function a Gaussian's standard deviation of 1.7 meV, which is four spacings of the lower half of the modes. The modes have Bose–Einstein statistics, and the structure is frozen at every temperature. Anharmonicity, the long free paths of sound waves, any electrons' heat and a film's interfaces are left out.", "known_error": "It failed its check, and can read far too low. For 17 films of silicon nitride, silicon and carbon at room temperature, it gave a median 0.7 of the measured value, and 0.4 to 1.0 for eight in ten. It told them apart no better than one constant does. Hydrogenated silicon came out at a third of the measured value, and a bulk diamond-like carbon at under a tenth. Three carbon films read 0.8 to 1.5 at room temperature, and 0.4 to 0.9 at 100 K.", "cautions": ["Some of these results are doubtful; see the notes after them."], "at_300_k_w_per_m_k": 1.13, "along_x_y_and_z_at_300_k_w_per_m_k": [1.16, 1.2, 1.03], "by_temperature_w_per_m_k": {"100 K": 0.473, "150 K": 0.739, "200 K": 0.922, "250 K": 1.04, "300 K": 1.13, "400 K": 1.23, "500 K": 1.28, "600 K": 1.31}, "notes_on_the_results": {"cautions": ["In this cell, halving or doubling the Gaussian changes the value at 100 K by 21%."]}}, "notes_on_the_results": {"remarks": ["The cells that count have small voids, as 2% of their volume lies over 2.5 Å from any atom."]}, "run_times": ["r²SCAN+rVV10 relaxation, perturbation theory and Allen–Feldman sums in our DFT code (100 atoms): 573 s on 16 vCPUs (AMD EPYC)."]}